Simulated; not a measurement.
{"formula": "Ba2InUS6", "space_group": "P2_1/c", "property": "altermagnetism and spin splitting", "method": {"name": "r²SCAN+rVV10", "program": "dft", "known_error": "Its classing of a given order agreed with a second analysis for all 137 antiferromagnets in our tests, and r²SCAN overstated the largest splitting by 40% in the one metal that we set against photoemission (Yang et al., arXiv:2405.12575)."}, "notes": ["These values belong to the calculated collinear order, which may well not be the real one, and another order would have others.", "The remaining notes are on the crystal's structure and ground state.", "A partly filled 5f shell has several states in r²SCAN, and a calculation can end in one that is up to 0.1 eV per atom above the lowest, with another gap and another ranking of the magnetic orders.", "The moments on uranium are the spins alone, without the orbital moment, which opposes the spin and is usually as large or larger. The real moments on uranium, and their order, may be quite different, or they may vanish.", "r²SCAN puts the filled 5f levels of uranium too high and the empty ones too low, so the real gap may be much wider than r²SCAN's.", "With spin–orbit coupling a gap in r²SCAN+rVV10 is usually too narrow, so it needn't be nearer the real one than the gap without.", "r²SCAN+rVV10 can choose the wrong magnetic order, or give one to a crystal that really has none."], "values": {"is_altermagnet": true, "largest_spin_moment_within_a_sphere_μB": 1.17, "wave_type": "d", "mean_splitting_in_the_top_1_eV_of_filled_states_eV": 0.013, "mean_splitting_in_the_bottom_1_eV_of_empty_states_eV": 0.009, "largest_splitting_in_those_filled_states_eV": 0.087, "is_clearly_below_other_sorts_of_order": false, "best_other_order_less_best_altermagnet_meV_per_magnetic_atom": 0.1}, "structure": {"cell": {"a": 7.095, "b": 7.252, "c": 12.356, "beta": 124.79}, "sites": [["Ba", "4e", 0.2339, 0.0569, 0.7482], ["In", "2a", 0, 0, 0], ["U", "2d", 0.5, 0, 0.5], ["S", "4e", 0.1676, 0.2049, 0.4621], ["S", "4e", 0.2585, 0.7056, 0.4622], ["S", "4e", 0.3238, 0.0076, 0.2501]], "relaxed_in": "r²SCAN+rVV10", "starting_structure": "a calculated one from the Alexandria database"}, "ground_state": {"method": "r²SCAN+rVV10", "program": "dft", "energy_above_hull_meV_per_atom": 0, "magnetic_order": "antiferromagnetic"}, "notes_on_the_results": {"notes": ["In the calculated order, spins are parallel out to 7.09 Å, and opposed in all of the U–U pairs at 7.16 Å and in all at 7.19 Å. The real crystal's pattern can be another.", "It is an altermagnet, of d-wave type. No translation or inversion takes one spin's atoms to the other's, but a twofold screw rotation does. So the two spins' bands are split, with a sign that changes across two surfaces through Γ. Of the orders that were searched, the best that isn't an altermagnet lies within 0.5 meV per U of it, which is too close to rank. That compares the best order of each sort on the structure and k-points of the search's rougher runs, and so leaves out what each gains by relaxing. The two oppose about the same shares of the near pairs of spins, so a list of orders by those shares may show them as one. An order that alternates from cell to cell is no altermagnet. For each of the 7 distinct ways to double the cell, the one that is most like this order was also run, with no atom moved from this order's own relaxed structure. The lowest of those, which alternates across the (1 1 −1) planes, lies within 0.5 meV per U of it, which is too close to rank. The energy that is given for the best other order counts the lowest of the doubled cells too.", "The splittings leave out spin–orbit coupling, and are between each band and the same band of the other spin at its k-point. A mean splitting is over a mesh of 251 k-points that is skewed to keep off the planes where symmetry allows no splitting. The largest splitting found in the top 1 eV of the filled states is 0.087 eV, between −1.02 and −0.93 eV from the valence top, at a point near k = (0, 0.25, 0.33). Bands are paired in order of energy, which understates a splitting where they cross. Here k is in the reciprocal axes of the conventional cell."]}, "run_times": {"this_property": ["r²SCAN+rVV10 single point with band energies (20 atoms, 72 k-points, bands at 125 k-points, spin-polarised): 88 s on 16 vCPUs (Intel Xeon).", "r²SCAN+rVV10 single point, 8 runs (spin-polarised): from 15 s (20 atoms, 32 k-points) to 53 s (40 atoms, 16 k-points) on 16 vCPUs, summing to 4.3 min.", "Together these used 93 vCPU-minutes."]}}